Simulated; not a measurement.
{"title": "Mg (adatom) + Al (top layer) → Mg (top layer) + Al (adatom), on AlN(10-10), with its path", "sort": "an adatom's exchange into the top layer", "process": "epitaxy on AlN from the vapour, or its doping, pretreatment or contamination", "equation": "Mg (adatom) + Al (top layer) → Mg (top layer) + Al (adatom)", "surface": "AlN(10-10): the unreconstructed m-plane. It is clean. Before the step it holds one adatom, in the lowest place that was found outside the top layer. The displaced atom ends wherever the lowest path that was found leaves it, which needn't be its own lowest place.", "series": [{"series": "an adatom's exchange into the top layer, as the crystal changes (dopant: Mg; its sublattice: cation sites; face: (10-10); cover: none)", "what_changes": "the crystal", "here": "AlN"}, {"series": "an adatom's exchange into the top layer, as the dopant changes (its sublattice: cation sites; crystal: AlN; face: (10-10); cover: none)", "what_changes": "the dopant", "here": "Mg"}, {"series": "an adatom's exchange into the top layer, as the face changes (dopant: Mg; its sublattice: cation sites; crystal: AlN; cover: none)", "what_changes": "the face", "here": "(10-10)"}], "method": {"slab": "The slab has 6 atomic layers, and was built at the bulk's r²SCAN+rVV10 lattice constants. Its lowest two layers are held, as is the underside's ending of H. The top's reconstruction and cover were chosen, and weren't tested against others. For this record DFT relaxed all but the 48 held atoms of the slab's 113 (Al₄₈MgN₄₈H₁₆), in a periodic cell of 12.42 by 9.95 Å at 90° (1.23 nm²) that is 22.5 Å high.", "dft": "Plane-wave PAW DFT in our DFT code, with a cutoff of 510 eV (around which the plane waves fade out), a 2×2 mesh of k-points shifted from Γ by 0.5 and 0.5 of a step, Gaussian smearing of 0.02 eV and a dipole correction. Structures were converged on r²SCAN+rVV10's own forces, to 0.03 eV/Å unless a doubt says otherwise, by our optimiser, in which a learned potential only chooses the next point. Each energy is then a single point with a search for lower electronic states, magnetic ones included. The values in HSE06-D3(BJ), rev-vdW-DF2, RPBE and ωB97M-V are such single points on r²SCAN+rVV10's structures, and not those methods' own minima or saddles. RPBE has no dispersion term, so can put a state that dispersion binds, as it does a large adsorbed molecule, far too high. The values on a finer k-mesh are single points on the same structures. VASP 6.6.1 repeated r²SCAN+rVV10's single points, with its own PAW datasets and a cutoff of 600 eV.", "search": "Paths were searched with the potential PET-MAD (PET-MAD-S 1.6, learned from r²SCAN without spin), with D3(BJ) added. It relaxed 32 chains of images to 8 given ends, and found 30 paths, repeats included. 3 of the lowest paths were then tried in DFT. The record gives one that runs downhill from the gas if there is one, and otherwise the lowest, preferring those without side reactions. Each saddle has a negative curvature in DFT, and was followed down on both sides. A lower path, or another reaction altogether, may exist.", "zero_point_terms": "They are harmonic, from the vibrations of 6 atoms at and around the reacting bonds, with all the others held. Each is for r²SCAN+rVV10's own states, and needn't suit a method whose value is between others."}, "known_errors": ["This sort of step hasn't been checked against measurements. Where 17 of our saddles' energies from the gas were set against experiments, mostly for small molecules on silicon and metals, r²SCAN+rVV10 was off by 0.38 eV on average (70% of their mean size), and too low in 16. On the same structures the error was 0.30 eV (55%) in rev-vdW-DF2, 0.28 eV (51%) in RPBE.", "In 94 random steps of this kind, a second search with two to four times the tries found a path more than 0.1 eV lower, or one with no barrier, in 6, where barriers averaged 1.0 eV. Six slower ones hadn't ended, and neither search can find a mechanism that wasn't among its routes.", "On our structures, mostly of non-metals, VASP's single points repeated 133 of r²SCAN+rVV10's barriers to 0.008 eV on average (1% of their mean size), and 159 reaction energies to 0.012 eV (1%). A finer k-mesh moved such values by under 0.01 eV on average (under 1%), and by 0.17 eV at most.", "Energies are electronic ones, extrapolated to no smearing, with no zero-point, thermal or entropy terms and no spin–orbit coupling. They hold for this slab and coverage, and the slab's size wasn't varied for this case."], "doubts": ["Some of these results are doubtful; see the notes after them."], "reacting_bonds": {"site_and_mechanism": "the Mg adatom takes a top Al atom's place, and pushes it out onto the surface"}, "outcome": "4 saddles were found on the path.", "values": [{"quantity": "barrier", "definition": "The energy of saddle 4 less that of the surface before the step. It's the path's largest rise from a minimum to a later saddle. The path itself starts 0.16 eV above the latter, and no barrier between those two was calculated.", "eV": {"r²SCAN+rVV10": 1.66, "HSE06-D3(BJ)": 1.65, "rev-vdW-DF2": 1.63, "RPBE": 1.55, "ωB97M-V": 1.69, "r²SCAN+rVV10 on a finer k-mesh": 1.66, "r²SCAN+rVV10 in VASP": 1.65}, "agreement": "The slab's 4 methods with dispersion span 0.06 eV, or 4% of r²SCAN+rVV10's value.", "zero_point_term_to_add_eV": {"r²SCAN+rVV10": -0.05}}, {"quantity": "reverse barrier", "definition": "The energy of saddle 4 less that of the path's end. It's the largest such rise on the way back from the path's end.", "eV": {"r²SCAN+rVV10": 1.23, "HSE06-D3(BJ)": 1.19, "rev-vdW-DF2": 1.15, "RPBE": 1.14, "ωB97M-V": 1.24, "r²SCAN+rVV10 on a finer k-mesh": 1.23, "r²SCAN+rVV10 in VASP": 1.23}, "agreement": "The slab's 4 methods with dispersion span 0.09 eV, or 7% of r²SCAN+rVV10's value.", "zero_point_term_to_add_eV": {"r²SCAN+rVV10": -0.03}}, {"quantity": "reaction energy", "definition": "The energy of the path's end less that of the surface before the step. It's negative where the step releases energy. The product is the minimum in which this path ends, and may not be the lowest.", "eV": {"r²SCAN+rVV10": 0.43, "HSE06-D3(BJ)": 0.46, "rev-vdW-DF2": 0.48, "RPBE": 0.41, "ωB97M-V": 0.45, "r²SCAN+rVV10 on a finer k-mesh": 0.43, "r²SCAN+rVV10 in VASP": 0.42}, "agreement": "The slab's 4 methods with dispersion agree on the sign, and span 0.05 eV, or 12% of r²SCAN+rVV10's value. RPBE, without dispersion, has the same sign as r²SCAN+rVV10.", "zero_point_term_to_add_eV": {"r²SCAN+rVV10": -0.02}}], "rate_constants": {"about": "log₁₀ of rates in s⁻¹ over one saddle at one site, by harmonic transition-state theory. Each takes its method's energies, and r²SCAN+rVV10's quantum vibrations of the atoms that the zero-point terms cover, with those under 50 cm⁻¹ raised to that. The spread is that of the methods with dispersion. It isn't the whole error, since tunnelling, other paths, anharmonic motion and the other atoms' entropy are left out. None is given where a barrier is too low for the theory, or from a molecule that the method binds by under 3kT. They haven't been checked against measurements, and aren't rates of growth or etching.", "tables": [{"of": "From the surface before the step over saddle 4.", "rates": [{"celsius": 1100, "log10_per_second": {"r²SCAN+rVV10": 7.1, "HSE06-D3(BJ)": 7.1, "rev-vdW-DF2": 7.2, "RPBE": 7.5, "ωB97M-V": 7.0}, "spread_in_decades": 0.2}, {"celsius": 1350, "log10_per_second": {"r²SCAN+rVV10": 8.0, "HSE06-D3(BJ)": 8.0, "rev-vdW-DF2": 8.1, "RPBE": 8.3, "ωB97M-V": 7.9}, "spread_in_decades": 0.2}, {"celsius": 1600, "log10_per_second": {"r²SCAN+rVV10": 8.7, "HSE06-D3(BJ)": 8.7, "rev-vdW-DF2": 8.8, "RPBE": 9.0, "ωB97M-V": 8.6}, "spread_in_decades": 0.2}]}, {"of": "Backwards from the path's end over saddle 4.", "rates": [{"celsius": 1100, "log10_per_second": {"r²SCAN+rVV10": 8.6, "HSE06-D3(BJ)": 8.7, "rev-vdW-DF2": 8.9, "RPBE": 8.9, "ωB97M-V": 8.5}, "spread_in_decades": 0.4}, {"celsius": 1350, "log10_per_second": {"r²SCAN+rVV10": 9.3, "HSE06-D3(BJ)": 9.4, "rev-vdW-DF2": 9.5, "RPBE": 9.5, "ωB97M-V": 9.2}, "spread_in_decades": 0.3}, {"celsius": 1600, "log10_per_second": {"r²SCAN+rVV10": 9.8, "HSE06-D3(BJ)": 9.9, "rev-vdW-DF2": 10.0, "RPBE": 10.0, "ωB97M-V": 9.8}, "spread_in_decades": 0.2}]}]}, "states": {"about": "All of these are r²SCAN+rVV10's, unless a key names another method. An atom's number is its place in the cell, and a bonded neighbour is any atom within about 1.3 times the sum of the covalent radii, which at a saddle can be a mere contact. Energies count from the surface before the step, with any arriving gas far away. An imaginary wavenumber is from DFT's curvature along a direction that the optimiser's model gave, so its size is a lower limit. Atoms' moments are Hirshfeld's. A slab's gap and edges are those of the whole thin slab at its k-points, surface states and underside included, so they aren't the material's own. Those points omit Γ, so they can overstate even the slab's gap, and serve only to compare states. The dipole is the whole cell's, and is positive where its positive end is on top.", "in_order": [{"state": "the surface before the step", "is": "a minimum", "energy_eV": 0.0, "bonded_neighbours_Å": {"Mg113": "N14 2.06, Al2 2.77, Al18 3.08, Al19 3.08", "Al3": "N7 1.76, N23 1.84, N24 1.85"}, "bader_charges_e": {"Mg113": 0.87, "Al3": 2.43}, "gap_eV": {"r²SCAN+rVV10": 1.83, "HSE06-D3(BJ)": 2.28}, "band_edges_from_the_vacuum_eV": {"r²SCAN+rVV10": {"highest_filled": -4.38, "lowest_empty": -2.56}, "HSE06-D3(BJ)": {"highest_filled": -4.57, "lowest_empty": -2.29}}, "dipole_e_Å": 1.05}, {"state": "the path's start", "is": "a minimum", "energy_eV": 0.16, "other_bonds_since_the_reactants": "N6–Mg113 and N7–Mg113 formed, and N14–Mg113, Al18–Mg113 and Al19–Mg113 parted"}, {"state": "saddle 1", "is": "a saddle", "energy_eV": 0.97, "imaginary_wavenumber_per_cm": 47, "bonded_neighbours_Å": {"Mg113": "Al2 2.93", "Al3": "N7 1.77, N23 1.83, N24 1.84"}, "bader_charges_e": {"Mg113": 0.26, "Al3": 2.42}, "gap_eV": {"r²SCAN+rVV10": 2.29, "HSE06-D3(BJ)": 2.8}, "dipole_e_Å": 1.37, "other_bonds_since_the_reactants": "N14–Mg113, Al18–Mg113 and Al19–Mg113 parted"}, {"state": "intermediate 1", "is": "a minimum", "energy_eV": 0.0}, {"state": "saddle 2", "is": "a saddle", "energy_eV": 0.18, "imaginary_wavenumber_per_cm": 63, "bonded_neighbours_Å": {"Mg113": "N14 2.17, N15 2.53, Al2 2.97, Al3 3.33", "Al3": "N7 1.78, N23 1.87, N24 1.88, Mg113 3.33"}, "bader_charges_e": {"Mg113": 0.9, "Al3": 2.31}, "moments_muB": {"cell": 0.0, "Al2": -0.14, "Mg113": 0.11}, "gap_eV": {"r²SCAN+rVV10": 1.51, "HSE06-D3(BJ)": 1.94}, "dipole_e_Å": 0.95, "other_bonds_since_the_reactants": "Al3–Mg113 and N15–Mg113 formed"}, {"state": "intermediate 2", "is": "a minimum", "energy_eV": 0.17, "other_bonds_since_the_reactants": "Al3–Mg113 and N15–Mg113 formed, and Al18–Mg113 parted"}, {"state": "saddle 3", "is": "a saddle", "energy_eV": 0.18, "imaginary_wavenumber_per_cm": 64, "bonded_neighbours_Å": {"Mg113": "N15 2.17, N14 2.53, Al3 2.96, Al2 3.32", "Al3": "N7 1.80, N23 1.92, N24 1.92, Mg113 2.96"}, "bader_charges_e": {"Mg113": 0.91, "Al3": 1.88}, "moments_muB": {"cell": 0.0, "Al3": -0.14}, "gap_eV": {"r²SCAN+rVV10": 1.52, "HSE06-D3(BJ)": 1.94}, "dipole_e_Å": 0.95, "other_bonds_since_the_reactants": "Al3–Mg113 and N15–Mg113 formed, and N14–Mg113 and Al18–Mg113 parted"}, {"state": "intermediate 3", "is": "a minimum", "energy_eV": 0.0, "other_bonds_since_the_reactants": "Al3–Mg113 and N15–Mg113 formed, and Al2–Mg113, N14–Mg113 and Al18–Mg113 parted"}, {"state": "saddle 4", "is": "a saddle", "energy_eV": 1.66, "imaginary_wavenumber_per_cm": 144, "bonded_neighbours_Å": {"Mg113": "N15 2.02, N23 2.25, Al3 2.50", "Al3": "N7 1.79, N24 2.33, Mg113 2.50"}, "bader_charges_e": {"Mg113": 1.54, "Al3": 0.95}, "gap_eV": {"r²SCAN+rVV10": 2.47, "HSE06-D3(BJ)": 3.0}, "dipole_e_Å": 1.12, "other_bonds_since_the_reactants": "Al3–Mg113, N7–Al11, N15–Mg113 and N23–Mg113 formed, and Al2–Mg113, Al3–N23, Al3–N24, N14–Mg113 and Al18–Mg113 parted"}, {"state": "the path's end", "is": "a minimum", "energy_eV": 0.43, "bonded_neighbours_Å": {"Mg113": "N23 1.99, N24 2.00, N7 2.13", "Al3": "N7 1.91, N8 2.03"}, "bader_charges_e": {"Mg113": 1.69, "Al3": 0.98}, "gap_eV": {"r²SCAN+rVV10": 1.71, "HSE06-D3(BJ)": 2.2}, "dipole_e_Å": 0.86, "other_bonds_since_the_reactants": "Al3–N8, N7–Mg113, N23–Mg113 and N24–Mg113 formed, and Al3–N23, Al3–N24, N14–Mg113 and Al18–Mg113 parted"}]}, "structures": {"about": "Positions in Å of the reacting groups and the atoms that hold them, with the vacuum along +z. The slab is periodic in its plane, so two bonded atoms may be printed a cell apart. The minima and saddles are r²SCAN+rVV10's.", "the path's start": "Al2 4.72 2.50 13.69; Al3 7.69 2.50 13.68; N6 4.74 4.35 13.79; N7 7.68 4.35 13.79; N8 10.85 4.34 13.74; N14 4.66 -0.62 13.71; N15 7.75 -0.62 13.71; N23 6.21 1.85 12.79; N24 9.28 1.87 12.92; Mg113 6.20 4.14 15.41", "saddle 1": "Al2 4.66 2.57 13.61; Al3 7.75 2.58 13.53; N6 4.66 4.35 13.72; N7 7.75 4.33 13.74; N8 10.86 4.34 13.73; N14 4.66 -0.64 13.73; N15 7.76 -0.63 13.73; N23 6.20 1.85 12.86; N24 9.31 1.85 12.88; Mg113 5.19 2.36 16.49", "saddle 2": "Al2 4.72 2.56 13.78; Al3 7.70 2.56 13.65; N6 4.67 4.36 13.71; N7 7.75 4.34 13.71; N8 10.86 4.35 13.72; N14 4.73 -0.64 13.78; N15 7.67 -0.61 13.79; N23 6.20 1.84 12.80; N24 9.28 1.86 12.93; Mg113 5.90 0.33 15.33", "saddle 3": "Al2 4.72 2.56 13.65; Al3 7.69 2.56 13.78; N6 4.67 4.34 13.71; N7 7.75 4.36 13.71; N8 10.86 4.35 13.72; N14 4.74 -0.61 13.79; N15 7.68 -0.64 13.78; N23 6.21 1.84 12.80; N24 9.27 1.86 12.94; Mg113 6.51 0.33 15.33", "saddle 4": "Al2 4.69 2.57 13.53; Al3 8.35 3.34 14.55; N6 4.68 4.33 13.73; N7 7.83 4.89 13.82; N8 10.80 4.31 13.74; N14 4.64 -0.67 13.75; N15 7.73 -0.73 13.74; N23 6.18 1.73 12.95; N24 9.26 1.90 12.97; Mg113 7.41 1.02 14.70", "the path's end": "Al2 4.64 2.60 13.52; Al3 9.29 4.21 15.21; N6 4.68 4.36 13.76; N7 7.91 4.44 13.91; N8 10.75 4.37 13.81; N14 4.65 -0.66 13.73; N15 7.76 -0.57 13.71; N23 6.12 1.84 12.86; N24 9.39 1.83 12.80; Mg113 7.77 2.32 13.87"}, "notes_on_the_results": {"doubts": ["The search met a form of the surface 0.16 eV below the one that it began from, and energies count from the lower. A state that doesn't share that form may be too high by about as much."]}, "run_times": ["relaxations with the learned potential PET-MAD and D3(BJ), 5 runs (113 atoms): 73 to 92 s each on 8 vCPUs (AMD EPYC).", "r²SCAN+rVV10 relaxation in our DFT code, with the learned potential PET-MAD choosing the steps, 6 runs (113 atoms): 59 to 569 s each on 16 vCPUs (AMD EPYC).", "r²SCAN+rVV10 single point in our DFT code, with a search for lower electronic states, 16 runs (113 atoms): 122 to 617 s each on 16 vCPUs (AMD EPYC, AMD EPYC 9755).", "search for the step's paths with the learned potential PET-MAD and D3(BJ) (113 atoms): 3,611 s on 16 vCPUs (AMD EPYC).", "r²SCAN+rVV10 search for saddles and their ends in our DFT code, with the learned potential PET-MAD choosing the steps (113 atoms): 5,334 s on 16 vCPUs (AMD EPYC).", "rev-vdW-DF2 single point in our DFT code, with a search for lower electronic states (113 atoms): 77 s on 16 vCPUs (AMD EPYC).", "RPBE single point in our DFT code, with a search for lower electronic states (113 atoms): 69 s on 16 vCPUs (AMD EPYC).", "HSE06-D3(BJ) single point in our DFT code, with a search for lower electronic states (113 atoms): 432 s on 16 vCPUs (AMD EPYC).", "ωB97M-V single point in our DFT code, with a search for lower electronic states (113 atoms): 1,413 s on 16 vCPUs (AMD EPYC).", "rev-vdW-DF2 single points on 5 structures in our DFT code, with a search for lower electronic states (113 atoms): 366 s on 16 vCPUs (AMD EPYC).", "RPBE single points on 5 structures in our DFT code, with a search for lower electronic states (113 atoms): 349 s on 16 vCPUs (AMD EPYC).", "HSE06-D3(BJ) single points on 5 structures in our DFT code, with a search for lower electronic states (113 atoms): 1,743 s on 16 vCPUs (AMD EPYC).", "ωB97M-V single points on 5 structures in our DFT code, with a search for lower electronic states (113 atoms): 5,551 s on 16 vCPUs (AMD EPYC).", "r²SCAN+rVV10 single points on 5 structures in our DFT code, with a search for lower electronic states (113 atoms): 1,991 s on 16 vCPUs (AMD EPYC).", "r²SCAN+rVV10 force constants by finite differences in our DFT code, 6 runs (113 atoms): 250 to 7,362 s each on 16 vCPUs (AMD EPYC, Intel Xeon, Intel Xeon 6975P-C)."]}